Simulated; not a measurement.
{"formula": "KZrCl14", "space_group": "P1", "property": "refractive index and optical absorption", "method": {"name": "r²SCAN+rVV10 by independent particles, moved to HSE06's gap, without excitons, local fields, phonons or spin–orbit coupling", "program": "dft", "known_error": "We have no test on magnets, and in our tests on 54 other crystals with direct gaps over 1.2 eV, it missed the refractive index measured below the gap by 3% on average."}, "notes": ["The onsets share the error of HSE06's gap. We have no test on such magnets, and in our tests on 44 magnetic insulators of 3d metals HSE06 missed the measured gap by 0.7 eV on average.", "Coordinates of k are in the reciprocal axes of the conventional cell.", "The remaining notes are on the crystal's structure and ground state.", "Where the moments lie on non-metals, the gap in r²SCAN+rVV10 can be far narrower than a hybrid functional's.", "r²SCAN+rVV10 can choose the wrong magnetic order, or give one to a crystal that really has none."], "caution": "Some of these results are doubtful; see the notes after them.", "values": {"refractive_index_at_long_wavelengths": 1.88, "electronic_permittivity": 3.53, "refractive_index_at_589_nm": 1.94, "refractive_index_at_589_nm_by_polarisation": {"at 33° from c": 1.65, "at 20° from b": 1.84, "at 37° from a": 2.29}, "birefringence_at_long_wavelengths": 0.463, "birefringence_at_589_nm": 0.64, "abbe_number": null, "onset_of_direct_absorption_at_1_per_μm_eV": 1.61, "onset_above_band_gap_eV": 0.01, "onset_of_direct_absorption_at_10_per_μm_eV": 4.24, "direct_absorption_at_589_nm_per_μm": 1.8, "efficiency_of_an_ideal_solar_cell_0.5_μm_thick_by_direct_absorption_percent": 27.1}, "structure": {"cell": {"a": 7.613, "b": 8.437, "c": 8.237, "alpha": 95.85, "beta": 94.45, "gamma": 115.19}, "sites": [["K", "1a", 0, 0, 0], ["Zr", "1a", 0.2827, 0.6499, 0.8202], ["Cl", "1a", -0.0213, 0.599, 0.9658], ["Cl", "1a", 0.1244, 0.9795, 0.3756], ["Cl", "1a", 0.1139, 0.5866, 0.554], ["Cl", "1a", 0.213, 0.3406, 0.8408], ["Cl", "1a", 0.3404, 0.9638, 0.8358], ["Cl", "1a", 0.3297, 0.7147, 0.1425], ["Cl", "1a", 0.433, 0.466, 0.3063], ["Cl", "1a", 0.5081, 0.2949, 0.4154], ["Cl", "1a", 0.5859, 0.9948, 0.4919], ["Cl", "1a", 0.6154, 0.7141, 0.7927], ["Cl", "1a", 0.676, 0.1476, 0.0626], ["Cl", "1a", 0.8505, 0.7776, 0.3323], ["Cl", "1a", 0.8433, 0.1361, 0.6391], ["Cl", "1a", 0.918, 0.2807, 0.2336]], "relaxed_in": "r²SCAN+rVV10", "starting_structure": "a calculated one from the Alexandria database"}, "ground_state": {"method": "r²SCAN+rVV10", "program": "dft", "energy_above_hull_meV_per_atom": 82, "magnetic_order": "ferromagnetic", "kind_of_order_is_decided_in_this_method": false}, "notes_on_the_results": {"notes": ["Every transition is moved up by 1.02 eV, which makes the least direct gap 1.61 eV, as in HSE06. That is also its band gap, to within 0.02 eV.", "The transition across r²SCAN+rVV10's least direct gap, at the zone-boundary point k = (0.5, 0, −0.5), is weak: its Kane energy 2|p|²/m is 0.02 eV, as a mean over polarisations. No transition at that point up to 3.0 eV higher has a mean Kane energy of 1 eV.", "The polarisations' onsets lie close together: their spread, from where one reaches 1 per μm to where all do, is 0.05 eV.", "Up to 9 eV, the mean ε₂, smoothed by 0.1 eV, has 7 peaks, of which the lowest in energy and the most prominent are 0.81 at 1.8 eV, 4.0 at 5.0 eV, 2.9 at 6.2 eV and 1.4 at 8.1 eV.", "Light of 589 nm lies above the direct gap, so the index there is the real part of a complex one, which we haven't tested and which can change fast with the wavelength. The mean index doesn't rise from 656 nm to 486, where it is 1.90 and 1.77, so it has no Abbe number.", "Sunlight (AM1.5G) offers 25.8 mA/cm² above the band gap of 1.59 eV, of which a film 500 nm thick on a mirror, with no reflection at its front, absorbs 22.8. With only the radiative loss of a perfect absorber with that gap, a film's efficiency would be 27.1%. That is as uncertain as the absorption near the edge.", "The shift exceeds the gap that it corrects, so the strength of the absorption near the edge is uncertain. Where that absorption is strong, the index is uncertain too, even at long wavelengths. In a magnet one shift for all transitions is crude, and those within an ion's own shell, which colour many such crystals, are missing. Local fields would lower the index and the absorption most for light polarised perpendicular to its layers. In our tests on four layered semiconductors, that index less the one within the layers was 0.2 to 0.6 too high, so a large birefringence may be half the real one, and a small one many times too small or of the wrong sign.", "The remaining notes are on the crystal's structure and ground state.", "The crystal's relaxation moved far from the starting structure.", "The magnetic order is undecided, since the lowest states are too close to rank with confidence."]}, "run_times": {"this_property": ["HSE06 single point with band energies (16 atoms, 18 k-points, bands at 8 k-points, spin-polarised): 1.9 min on 16 vCPUs (Intel Xeon).", "r²SCAN+rVV10 single point with independent-particle optics (16 atoms, 96 k-points, 24-point k-mesh for the optics, 148 bands, k·p interpolation between the k-points, spin-polarised): 41 s on 16 vCPUs (AMD EPYC).", "r²SCAN+rVV10 single point with independent-particle optics (16 atoms, 96 k-points, 1 k-point for the optics, 31 empty bands, spin-polarised): 61 s on 16 vCPUs (AMD EPYC).", "Together these used 57 vCPU-minutes."]}}